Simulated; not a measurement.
{"formula": "CrCoRh2", "space_group": "Pmmm", "property": "plasma frequency and Fermi velocity", "method": {"name": "r²SCAN", "program": "The DFT code and BoltzTraP2 26.3.1", "known_error": "In our tests on 28 metals, its plasma frequencies missed the measured ones by 13% in the median and were mostly too high, most of all in the magnets Fe and FeSn, at 1.7 and 2.6 times the measured."}, "notes": ["BoltzTraP2 interpolated the bands from 5832 irreducible k-points. The sums over the Fermi surface are at 300 K, without spin–orbit coupling. The plasma frequency is Drude's, unscreened. All electrons are taken to have one mean free path λ, which isn't calculated. Correlations that make electrons heavier are left out.", "These are the figures of the magnetic order that is given, and can change much with that order.", "The remaining notes are on the crystal's structure and ground state.", "r²SCAN puts the magnetic metals Cr, Fe and Co too low in energy beside many of their compounds, so one that has been made can seem unstable, most of all where that element is among its competing phases.", "r²SCAN can give a metal moments that are too large, or that the real one lacks, and can choose the wrong order."], "structure": {"cell": {"a": 2.735, "b": 3.533, "c": 5.423}, "sites": [["Cr", "1a", 0, 0, 0], ["Co", "1c", 0, 0, 0.5], ["Rh", "2t", 0.5, 0.5, 0.2523]], "relaxed_in": "r²SCAN", "starting_structure": "a calculated one from the Alexandria database"}, "values": {"plasma_frequency_eV": 4.55, "rms_fermi_velocity_1e5_m_per_s": 3.63, "resistivity_times_mean_free_path_1e-16_ohm_m2": 9.22, "lowest_plasma_frequency_eV": 4.4, "highest_plasma_frequency_eV": 4.76, "resistivity_times_mean_free_path_along_best_axis_1e-16_ohm_m2": 8.45, "resistivity_times_mean_free_path_along_worst_axis_1e-16_ohm_m2": 10.1}, "ground_state": {"method": "r²SCAN", "program": "dft", "energy_above_hull_meV_per_atom": 62, "magnetic_order": "antiferromagnetic"}, "notes_on_the_results": {"notes": ["The plasma frequency is 4.76 eV along c, 4.48 along b and 4.40 along a, with a root mean square of 4.55. On their own k-mesh, these sums have 0.79 states per eV and atom at the Fermi level.", "The resistivity times λ is 8.45 × 10⁻¹⁶ Ω m² along c, 9.23 along b and 10.1 along a, with a harmonic mean of 9.22."]}, "run_times": {"this_property": ["r²SCAN single point with band energies, 22 runs (8 atoms, 810 k-points, spin-polarised): from 14 s (bands at 320 k-points) to 53 s (bands at 547 k-points) on 16 vCPUs, summing to 12 min.", "BoltzTraP2, band interpolation and Boltzmann transport, 4 runs (8 atoms): from 8 s (16 bands, 150 irreducible k-points) to 45 s (16 bands, 2,191 irreducible k-points) on 4 vCPUs (AMD EPYC), summing to 77 s.", "BoltzTraP2, band interpolation and Boltzmann transport (8 atoms, 16 bands, 5,832 irreducible k-points): 2.5 min on 32 vCPUs (AMD EPYC).", "Together these used 4.5 vCPU-hours."]}}